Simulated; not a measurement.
{"formula": "Sn", "space_group": "Fm-3m", "property": "band gap", "method": {"name": "HSE06, without phonons or spin–orbit coupling", "program": "dft", "known_error": "In our tests HSE06 closed several narrow gaps, of up to 0.3 eV, and an optical one of 0.75 eV. A zero can also be false where the real crystal has a lower symmetry."}, "notes": ["The remaining notes are on the crystal's structure and ground state.", "r²SCAN puts grey tin, the reference for Sn, about 0.1 eV per atom too far below white tin, the metal (against the real difference in Mehl et al., arXiv:2010.07168). So a metal's formation energy can be about 0.1 eV too high for each Sn atom, as our fit to measured intermetallics also finds, with a wide scatter. That changes its energy above the hull only where elemental Sn is a competing phase."], "caution": "The crystal's structure or ground state is in some doubt; see the notes after the results.", "structure": {"cell": {"a": 4.781}, "sites": [["Sn", "4a", 0, 0, 0]], "relaxed_in": "r²SCAN", "starting_structure": "a calculated one from the Materials Project"}, "values": {"band_gap_eV": 0.0, "band_gap_with_spin_orbit_eV": null}, "measured": ["Measured on Sn (α): band gap 0.0 eV (300 K, direct).", "Measured on Sn (α (gray tin), Fd-3m): band gap 0.0 eV (zero-gap).", "Measured on Sn (α (gray tin)): band gap 0.0 eV."], "ground_state": {"method": "r²SCAN", "program": "dft", "energy_above_hull_meV_per_atom": 246, "band_gap_eV": 0.0, "band_gap_with_spin_orbit_eV": 0.0, "magnetic_order": "none"}, "notes_on_the_results": {"notes": ["HSE06 with spin–orbit coupling wasn't run, since so plain a metal would have no gap with it either.", "The remaining notes are on the crystal's structure and ground state.", "The crystal's relaxation began in space group Immm with 1 atom in the primitive cell, and ended within 0.03 Å of the higher symmetry of space group Fm-3m.", "Started from a learned potential's guess instead, DFT relaxes the crystal into another form, with space group I4/mmm and 27.22 Å³ per atom, which is 16 meV per atom lower.", "Another structure of this formula, a measured one (COD 9008568) in space group Fd-3m, lies 246 meV per atom below the crystal."]}, "run_times": {"this_property": ["HSE06 single point with band energies (1 atom, 8×8×8 k-mesh, bands at 6 k-points): 40 s on 16 vCPUs (AMD EPYC)."]}}